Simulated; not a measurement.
{"formula": "La2NiIr4Ga3", "space_group": "P-4m2", "property": "Mössbauer parameters", "of": {"nucleus": "193Ir"}, "method": {"name": "r²SCAN", "program": "dft", "known_error": "These runs use the DFT code's usual PAW data, as the ground state did."}, "notes": ["The hyperfine field rests on the calculated magnetic order, leaves out its orbital and dipolar parts, which can be as large, and isn't given as a value. It has hardly been tested at this nucleus, and may be several times off.", "Spin–orbit coupling is left out, which can move the gradients at and beside Ir. In our tests it moved some heavy elements' by next to nothing, and Bi's in Bi₂Se₃ by over half.", "The gradients are those of the magnetic state, whose order, uneven filling of the orbitals or slight distortion can give a site a gradient or an asymmetry that the structure's symmetry forbids.", "The remaining notes are on the crystal's structure and ground state.", "r²SCAN can give a metal moments that are too large, or that the real one lacks, and can choose the wrong order."], "caution": "The crystal's structure or ground state is in some doubt; see the notes after the results.", "structure": {"cell": {"a": 4.245, "c": 10.249}, "sites": [["La", "2g", 0, 0.5, 0.252], ["Ni", "1a", 0, 0, 0], ["Ir", "1c", 0.5, 0.5, 0.5], ["Ir", "1d", 0, 0, 0.5], ["Ir", "2g", 0, 0.5, 0.8701], ["Ga", "1b", 0.5, 0.5, 0], ["Ga", "2g", 0, 0.5, 0.6267]], "relaxed_in": "r²SCAN", "starting_structure": "a calculated one from the Alexandria database"}, "values": {"sites": {"Ir1": {"isomer_shift_mm_per_s": -0.01, "quadrupole_splitting_mm_per_s": 4.68, "Vzz_1e21_V_per_m2": 30.3, "asymmetry": 0, "Vzz_axis": "along c", "contact_hyperfine_field_T": null}, "Ir2": {"isomer_shift_mm_per_s": 0.0, "quadrupole_splitting_mm_per_s": 4.28, "Vzz_1e21_V_per_m2": 27.7, "asymmetry": 0, "Vzz_axis": "along c", "contact_hyperfine_field_T": null}, "Ir3": {"isomer_shift_mm_per_s": 1.13, "quadrupole_splitting_mm_per_s": -2.09, "Vzz_1e21_V_per_m2": -13.4, "asymmetry": 0.2, "Vzz_axis": "along c (towards a neighbouring Ga)", "contact_hyperfine_field_T": null}}, "mean_isomer_shift_mm_per_s": 0.56}, "ground_state": {"method": "r²SCAN", "program": "dft", "energy_above_hull_meV_per_atom": 66, "magnetic_order": "ferromagnetic", "kind_of_order_is_decided_in_this_method": false}, "notes_on_the_results": {"notes": ["The parameters are for atoms at rest. Velocities are for the γ ray of 73 keV. The splitting has the sign of eQVzz, for the ground level's tabulated quadrupole moment Q of +751 mb (Stone, IAEA, INDC(NDS)-0833, 2021). A site's number counts its element's sites in the structure's order.", "At Ir1 the calculation gives a contact hyperfine field of +0.7 T, counted as positive along the crystal's net spin moment.", "At Ir2 the calculation gives a contact hyperfine field of +1.2 T, counted as positive along the crystal's net spin moment.", "At Ir3 the calculation gives a contact hyperfine field of +18.9 T, counted as positive along the crystal's net spin moment.", "By Löwdin's projections in the DFT code, Ir1's d orbitals hold 8.11 electrons, and dxy + dx²−y² − (dxz + dyz)/2 − dz² is −0.13, with z along the axis of Vzz; Ir2's d orbitals hold 8.11 electrons, and dxy + dx²−y² − (dxz + dyz)/2 − dz² is −0.14, with z along the axis of Vzz; Ir3's d orbitals hold 8.17 electrons, and dxy + dx²−y² − (dxz + dyz)/2 − dz² is +0.05, with z along the axis of Vzz. These counts move charge from anions to cations, so they compare only between sites with like neighbours, and to about 0.03 electron. A positive imbalance makes Vzz more positive, but uneven p orbitals, which aren't counted, often outweigh it.", "The isomer shift is against Ir metal, from the density at the nucleus by a straight line that is fitted to the measured shifts of 7 sites. So few sites make the known error itself unsure, and five of them are complex ions, which we calculated in salts of our own choice.", "The remaining notes are on the crystal's structure and ground state.", "The magnetic order is undecided, since the lowest states are too close to rank with confidence."]}, "run_times": {"this_property": ["r²SCAN single point with electric field gradients (10 atoms, 2,250 k-points, spin-polarised): 2.7 min on 16 vCPUs (Intel Xeon).", "r²SCAN single point with electric field gradients on a coarser k-mesh as a check (10 atoms, 968 k-points, spin-polarised): 4.5 min on 4 vCPUs (Intel Xeon).", "r²SCAN single point (10 atoms, 512 k-points, spin-polarised): 33 s on 16 vCPUs (AMD EPYC).", "Together these used 69 vCPU-minutes."]}}